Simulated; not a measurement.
{"step": "CNH* → NH* + C*", "face": "Mo(111)", "about": "Part of a network of reactions for the thermal atomic layer deposition of Mo on itself. The slab was cut from the crystal at rev-vdW-DF2's lattice (a = 3.149 Å), and is 9.7 Å thick, with its lowest 50% of atoms held. In rev-vdW-DF2 its surface energy is 8% above that of the lowest face that was tried, (110). In rev-vdW-DF2's tests of this slab with Cl, CO and an adatom, a finer k-mesh than the energies' moved an energy of adsorption by up to 0.03 eV (1.5%), a wider cell (where the site was the same) by 0.010 eV (0.6%), and more held layers by 0.06 eV (3.7%), where the percentages are of those energies' mean size.", "method": "Plane-wave PAW DFT in our DFT code. rev-vdW-DF2 made the structures and vibrations, from starts that learned potentials proposed, and r²SCAN+rVV10, optB88-vdW and RPBE are single points on those structures. optB88-vdW is close kin to rev-vdW-DF2, so their agreement shows little, and RPBE has no dispersion, so it binds large fragments too weakly. A star marks what is adsorbed. Each fragment is alone in its cell on a clean face, where a film that grows is crowded and rough. Energies are electronic, with no zero-point energy unless they say so. The slab is Mo84, with its lowest 42 atoms held, in a cell of 1.20 nm² by 25 Å, with a dipole correction. Its k-mesh is 2×2 shifted for structures and 3×3 shifted for energies, which are extrapolated from a Gaussian smearing of 0.2 eV. Each energy had a search for lower electronic states. rev-vdW-DF2's also tested for a magnet, and the other methods have spin only where it found one. Wavenumbers are with the slab held still, so by the reduced mass the stretch of a bond to one of its atoms is too low, by up to about half where that atom is much the lighter. Reactants and products are each at their lowest found, and apart, from runs that aren't among those timed here. Atoms count as bonded within 1.22 times the sum of their covalent radii plus 0.1 Å, and hollows of different stacking aren't told apart.", "search": "The learned potential PET-MAD began 18 scans and 40 guesses with the bonds half made, and refined the lowest, which it also tried at 24 other places. Another learned potential climbed from 32 copies of the lowest tops. DFT tried 1 of the lowest paths, and a lower one may exist. Moves between sites and conformers are taken to be faster than the step. One calculator jumped between all these structures, which is the likely cause of any warning on its trajectory's energy.", "known_errors": ["Against 15 barriers of small molecules on Ru, Rh, Ir and NiAl, derived from measurements (three are those of functionals that match molecular beams, one of them RPBE), the mean absolute error was 0.41 eV (46% of the mean size) in rev-vdW-DF2, 0.50 (55%) in r²SCAN+rVV10, 0.35 (39%) in optB88-vdW and 0.16 (18%) in RPBE. On average rev-vdW-DF2 put the 7 from the gas 0.56 eV (77%) too low, the 5 splittings on the surface 0.29 eV (31%) too low and the 3 recombinations 0.28 eV (22%) too high. In rev-vdW-DF2, 29 differences between them of over 0.2 eV (0.87 on average) were 58% off, and 86% had the right sign. So rev-vdW-DF2 missed our pass mark (0.2 eV and 25%, with differences under 50% off and 85% right in sign). RPBE met it. Trends between faces are barely tested. No measured case had a halogen, a precursor or a large ligand, or was on Mo or a silicide.", "A random 162 steps were searched again on PET-MAD alone, about three times as hard and from another seed. In rev-vdW-DF2 its top was over 0.1 eV lower (about 14% of a typical barrier) in 24, and that much higher in 11. Only 10 of the lower ones were converged saddles that lead to the products, and those were at most 0.5 eV lower.", "As a test of the program alone, VASP made r²SCAN+rVV10 single points on the same structures for 1099 steps of smaller fragments without spin. Its barriers differed from our DFT code's by a mean 0.004 eV (0.6% of their mean size), and by at most 0.03."], "outcome": "The top is a saddle that was converged on DFT's forces, with a negative curvature along its mode. DFT relaxations from its two sides gave the structures before and after it. Those could stop at 0.05 eV/Å, so either may be a shelf and no true minimum.", "top_above_the_reactants_eV": {"rev-vdW-DF2": 0.57, "r²SCAN+rVV10": 0.62, "optB88-vdW": 0.57, "RPBE": 0.57, "range": "0.05 eV, 9% of their mean size (0.05 eV without RPBE)"}, "reaction_energy_eV": {"rev-vdW-DF2": -0.46, "r²SCAN+rVV10": -0.48, "optB88-vdW": -0.45, "RPBE": -0.36, "range": "0.12 eV, 27% of their mean size (0.03 eV without RPBE)", "signs": "agree"}, "rates": {"about": "By transition-state theory, at kT/h over the highest in free energy of the top and the two sides, with no tunnelling, diffusion or count of equivalent paths. Where two fragments meet, a constant is per site, and is to be multiplied by both coverages. The adsorbate's atoms vibrate harmonically on a rigid slab, with imaginary modes and those under 50 cm⁻¹ raised to that, which understates the entropy of what is loosely bound.", "°C": [200, 300, 400], "forward": {"rev-vdW-DF2_zero_point_change_to_the_top_eV": -0.06, "rev-vdW-DF2_prefactor_over_the_top_at_300_°C_per_s": "5.8e+12", "log10_rate_constant_per_s": {"rev-vdW-DF2": [7.3, 8.3, 9.0], "r²SCAN+rVV10": [6.7, 7.8, 8.6], "optB88-vdW": [7.3, 8.3, 9.0], "RPBE": [7.2, 8.2, 8.9], "range": [0.6, 0.5, 0.4], "range_without_RPBE": [0.6, 0.5, 0.4]}}, "backward": {"rev-vdW-DF2_zero_point_change_to_the_top_eV": -0.02, "rev-vdW-DF2_prefactor_over_the_top_at_300_°C_per_s": "8.1e+12", "log10_rate_constant_per_s": {"rev-vdW-DF2": [2.2, 4.1, 5.5], "r²SCAN+rVV10": [1.4, 3.4, 4.9], "optB88-vdW": [2.3, 4.2, 5.5], "RPBE": [3.2, 5.0, 6.2], "range": [1.8, 1.6, 1.3], "range_without_RPBE": [0.9, 0.8, 0.6]}}}, "in_rev-vdW-DF2": {"apart": {"CNH*": "C to 4 Mo; N to 3 Mo", "C*": "C to 4 Mo", "NH*": "N to 4 Mo"}, "along_the_path": {"before": {"eV_against_the_top_on_the_structures_mesh": -0.55, "parting_C1–N2_Å": 1.44, "bonded": "C to 4 Mo; N to 3 Mo"}, "top": {"eV_against_the_top_on_the_structures_mesh": 0.0, "parting_C1–N2_Å": 1.95, "bonded": "C to 4 Mo; N to 3 Mo"}, "after": {"eV_against_the_top_on_the_structures_mesh": -0.66, "parting_C1–N2_Å": 2.77, "bonded": "C to 4 Mo; N to 3 Mo"}}, "at_the_top": {"bonds_to_the_slab_Å": {"C1–Mo(s)": [2.08, 2.14, 2.15, 2.23], "N2–Mo(s)": [2.17, 2.2, 2.26]}, "own_bonds_Å": {"N2–H3": 1.03}, "bader_charge_e": -1.7, "bader_charges_e": {"C1": -0.93, "N2": -1.13, "H3": 0.35}, "work_function_eV": {"clean": 4.27, "with_it": 4.1}, "d_band_centre_of_the_bonded_atoms_when_clean_eV": -0.16, "largest_move_of_a_slab_atom_Å": 0.26, "wavenumbers_cm-1": "414i 291 323 427 463 463 696 806 3272", "structure_Å": "C1 0.00 0.00 0.38; N2 -1.82 -0.34 1.01; H3 -1.92 -0.24 2.03; Mo(s) -0.53 -0.54 -1.62; Mo(s) 1.21 1.54 -0.69; Mo(s) 1.80 -0.97 0.05; Mo(s) -1.33 1.66 0.08; Mo(s) -3.16 -0.04 -0.67; Mo(s) -2.09 -2.30 0.06"}}, "run_times": ["a search for a fragment's poses with the learned potential PET-MAD (87 atoms): 133 s on 16 vCPUs (AMD EPYC).", "a search for a step's saddles with the learned potential PET-MAD (87 atoms): 440 s on 16 vCPUs (Intel Xeon).", "rev-vdW-DF2 search for a saddle and its ends in our DFT code, with the learned potential PET-MAD choosing the steps (87 atoms): 917 s on 16 vCPUs (Intel Xeon).", "rev-vdW-DF2 relaxation of a slab in our DFT code (84 atoms): 71 s on 16 vCPUs (Intel Xeon).", "rev-vdW-DF2 single point on a slab in our DFT code, with a search for lower electronic states, 3 runs (84 to 87 atoms): 55 to 929 s each on 16 vCPUs (AMD EPYC, Intel Xeon).", "r²SCAN+rVV10 single point on a slab in our DFT code, with a search for lower electronic states, 2 runs (84 to 87 atoms): 183 to 216 s each on 16 vCPUs (AMD EPYC).", "optB88-vdW single point on a slab in our DFT code, with a search for lower electronic states, 2 runs (84 to 87 atoms): 81 to 149 s each on 16 vCPUs (Intel Xeon).", "RPBE single point on a slab in our DFT code, with a search for lower electronic states, 2 runs (84 to 87 atoms): 76 to 168 s each on 16 vCPUs (AMD EPYC, Intel Xeon).", "searches for saddles and their ends with a learned potential, and not DFT (87 atoms): 26 s on one shared H100.", "rev-vdW-DF2 force constants of an adsorbate by finite differences in our DFT code (87 atoms): 540 s on 16 vCPUs (Intel Xeon)."]}